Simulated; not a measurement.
{"material": "amorphous Si₉₄Al₆ oxide", "family": "silicate, aluminate and oxynitride glasses", "design": {"Al": 6, "Mg": 0, "Sr": 0, "La": 0, "Y": 0, "Sc": 0, "Ta": 0, "Ti": 0, "nitrogen": 0}, "nominal_atomic_percent": {"Si": 31.65, "Al": 2.02, "O": 66.33}, "method": "A learned potential (a NEP fitted to r²SCAN) cooled 16 melts of about 400 atoms from 4140 K at 7 K/ps in LAMMPS. Anions were kept from pairing in the melts, and any percentage of N in the name is of the anions. The densities and neighbours are the potential's, at 300 K, over the 16 that stayed amorphous. The mean coordination counts the anions around a cation, which lie within 2.4 Å of Al and 2.1 Å of Si. The neighbours are counted in the same way. The rest are means over small cells, which the potential quenched faster. r²SCAN in the DFT code relaxed the atoms without spin, in a cell whose volume the potential had set, and HSE06 was run on the result. A gap lies between a cell's highest filled and lowest empty levels at Γ, so tail and defect states count. The formation energy is from the elements' crystals and O₂ and N₂ molecules, with no correction. The quench is many orders of magnitude faster than any real melt's, and the glass has no hydrogen or pores, so a deposited film may be denser or lighter. This composition may crystallise or unmix when it is really melted.", "check_against_measurements": {"summary": "This method's density was compared with 56 measurements on bulk silicate, aluminate and oxynitride glasses, of which 23 were new after the potential's last refit. It was 4% low on average and 11% low at worst, in the only glass with Ta, and a change between two glasses was off by 3.7% (root mean square). Only one glass had Ti, and every one with nitrogen also had Mg, Sr, Sc, Y or La. The number density is the same quantity over the known mean mass, so it has the same errors. No deposited film was compared, and nor was any gap, formation energy or coordination number.", "properties": {"density": {"bar": "met", "least_change_taken_as_resolved": "8%"}, "number density": {"bar": "met", "least_change_taken_as_resolved": "8%"}}}, "density_g_per_cm3": {"mean": 2.193, "standard_error": 0.011}, "atoms_per_nm3": {"mean": 65.875, "standard_error": 0.325}, "mean_coordination": {"mean": 3.995, "standard_error": 0.002}, "formation_energy_ev_per_atom": {"mean": -2.919, "standard_error": 0.005}, "r2scan_gap_ev": {"mean": 5.138, "standard_error": 0.151}, "hse06_gap_ev": {"mean": 6.253, "standard_error": 0.147}, "each_glass_density_g_per_cm3": [2.206, 2.157, 2.135, 2.165, 2.208, 2.207, 2.088, 2.149, 2.231, 2.233, 2.253, 2.22, 2.203, 2.187, 2.222, 2.221], "neighbours": {"Al": {"O": {"number": 3.93, "distance_angstrom": 1.776}}, "Si": {"O": {"number": 3.999, "distance_angstrom": 1.625}}}, "small_cells": {"asked": 6, "relaxed": 6, "with_hse06": 6, "whose_relaxation_ended_early": 0, "with_crystalline_order": 0}, "run_times": ["a learned potential's quench at 7 K/ps in LAMMPS, 4 melts to a run, 4 runs (401 atoms): 5,141 to 5,272 s each on 4 vCPUs (AMD EPYC).", "a learned potential's quench of 6 small cells in LAMMPS (80 atoms): 263 s on 4 vCPUs (AMD EPYC).", "r²SCAN relaxation, 6 runs (80 atoms): 21 to 58 s each on 16 vCPUs (AMD EPYC, Intel Xeon).", "r²SCAN single point, 6 runs (80 atoms): 6 to 12 s each on 16 vCPUs (AMD EPYC).", "HSE06 single point, 6 runs (80 atoms): 15 to 22 s each on 16 vCPUs (AMD EPYC)."]}